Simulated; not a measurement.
{"material": "monolayer ZrS₂ on Cd(0001)", "family": "contacts to monolayer semiconductors", "design": {"channel": "ZrS2", "contact": "Cd", "face": null}, "system": "monolayer ZrS₂ on Cd(0001)", "channel": "ZrS₂", "contact": "Cd", "contact_structure": "hcp", "contact_face": "(0001)", "method": "One unstrained sheet on a slab of the contact, relaxed in r²SCAN+rVV10 by our DFT code, with 0.1 eV of Gaussian smearing, from a structure that the learned potential PET-MAD had chosen and relaxed. The Fermi level and the electrostatic potential are from r²SCAN+rVV10 single points in our DFT code. The work of separation is from r²SCAN+rVV10 single points on the whole and its two parts, in our DFT code. The free sheet's HSE06 band edges, from our DFT code, with corrections for spin–orbit coupling and the k-mesh from r²SCAN+rVV10 in VASP 6.6.1 (our patched build), are placed by the electrostatic potential at the sheet's innermost atoms. The values are the cells' weighted mean. The sheet can shift the work function even of this contact's underside, so that is taken from a single point on each bare slab, with the contact's atoms left in place, in r²SCAN+rVV10 in our DFT code. The change in the vacuum level is counted from that bare underside too, so it includes any change that the sheet makes by moving the contact's top atoms.", "check_against_measurements": {"summary": "Against published spectra of 18 monolayers on clean conductors (such as those of Bruix et al.), hole barriers were 0.20 eV off (root mean square, and 0.64 at worst), and the change from one channel to another 0.13 eV off, while three monolayer transistors' electron barriers (Xing et al. and Liu et al.) were 0.16 to 0.63 eV under the calculated ones. The change from one contact to another is much less sure: in those spectra it was 0.23 eV off, no better than predicting no change (0.20), and in devices, mostly of thicker flakes that were calculated as one sheet, it was 0.34 eV off against 0.42, a gain that rests on one laboratory's series, with only 5 of 14 large calculated changes measured at half their size or more. One more measured contact gave no result, as its relaxation didn't settle. A later comparison, with one spectrum each of MoSSe, WSSe, PtTe₂, phosphorene, arsenene and PbI₂ (such as that of Sakano et al.), was worse: their hole barriers were 0.38 eV off (0.73 for phosphorene), and a change of channel 0.41 eV, against 0.73 for predicting none. Beyond those, only the dichalcogenides of Mo and W, PtSe₂, InSe and GaSe were compared. The other properties, the metallic compounds and most of the other contacts weren't.", "properties": {"electron barrier": {"bar": "missed, with an error of 0.23 eV in a change of contact in spectra, against 0.20 for predicting no change, though it met the bar in devices and, over all the spectra, for a change of channel", "least_change_taken_as_resolved": "0.45 eV"}, "hole barrier": {"bar": "missed, with an error of 0.23 eV in a change of contact in spectra, against 0.20 for predicting no change, though it met the bar in devices and, over all the spectra, for a change of channel", "least_change_taken_as_resolved": "0.45 eV"}}, "failed": {"a barrier's change between two contacts, against spectra": "an error in a change of 0.23 eV, against a bar of 0.40 and 0.20 for predicting no change, though it beat that against devices"}}, "limits": "This is an ideal, clean and static contact to an undoped sheet, unlike a metal that is evaporated straight onto one. The free sheet's edges are moved rigidly, which leaves out the contact's screening of the gap and the mixing of their states. Barriers read from transistors can be far lower. Only pure Fe, Co and Ni have spin, and no charge density wave is looked for, though a contact's free top layer can relax into one. A thin slab's work function and the change in its vacuum level swing with its thickness, and the sheet can settle differently on each slab. Here the two slabs' changes are 0.06 eV apart (1.6% of the work function).", "definitions": "The electron barrier is the sheet's conduction edge less the Fermi level, and the hole barrier the Fermi level less its valence edge. The spacing is between the two facing planes of atoms. The work of separation parts the two without letting either relax.", "free_sheet": {"structure": "1T", "lattice_A": [3.678, 3.678], "ionisation_energy_eV": 7.059, "electron_affinity_eV": 5.073}, "values": {"electron_barrier_eV": null, "hole_barrier_eV": null, "work_function_of_slab_underside_eV": 3.86, "vacuum_level_change_on_adding_sheet_eV": 1.369, "rigid_work_of_separation_J_per_m2": 0.62, "spacing_between_outer_planes_A": 2.962}, "cells": [{"contact_thickness": "4 planes", "contact_strains": [-0.0082, -0.0082], "area_A2": 140.59, "weight": 0.5, "values": {"electron_barrier_eV": null, "hole_barrier_eV": null, "work_function_of_slab_underside_eV": 3.839, "vacuum_level_change_on_adding_sheet_eV": 1.4, "rigid_work_of_separation_J_per_m2": 0.611, "spacing_between_outer_planes_A": 2.988}, "largest_force_eV_per_A": 0.013, "structure_from_learned_potential": {"cell_A": [[-0.0, 12.741, 0.0], [-11.034, -6.371, 0.0], [0.0, 0.0, 28.869]], "symbols": ["Zr", "S", "S", "Zr", "S", "S", "Zr", "S", "S", "Zr", "S", "S", "Zr", "S", "S", "Zr", "S", "S", "Zr", "S", "S", "Zr", "S", "S", "Zr", "S", "S", "Zr", "S", "S", "Zr", "S", "S", "Zr", "S", "S", "Cd", "Cd", "Cd", "Cd", "Cd", "Cd", "Cd", "Cd", "Cd", "Cd", "Cd", "Cd", "Cd", "Cd", "Cd", "Cd", "Cd", "Cd", "Cd", "Cd", "Cd", "Cd", "Cd", "Cd", "Cd", "Cd", "Cd", "Cd", "Cd", "Cd", "Cd", "Cd", "Cd", "Cd", "Cd", "Cd", "Cd", "Cd", "Cd", "Cd", "Cd", "Cd", "Cd", "Cd", "Cd", "Cd", "Cd", "Cd", "Cd", "Cd", "Cd", "Cd", "Cd", "Cd", "Cd", "Cd", "Cd", "Cd", "Cd", "Cd", "Cd", "Cd", "Cd", "Cd", "Cd", "Cd", "Cd", "Cd", "Cd", "Cd", "Cd", "Cd", "Cd", "Cd", "Cd", "Cd"], "positions_A": [[-13.438, 3.131, 20.465], [-13.443, 5.285, 21.823], [-11.62, 4.166, 18.932], [-9.756, 3.13, 20.407], [-9.759, 5.263, 21.809], [-7.936, 4.184, 18.886], [-11.598, 6.321, 20.376], [-11.59, 8.437, 21.804], [-9.761, 7.373, 18.882], [-13.435, 9.496, 20.389], [-13.439, 11.598, 21.859], [-11.598, 10.593, 18.923], [-7.925, 6.308, 20.367], [-7.924, 8.427, 21.802], [-6.051, 7.363, 18.917], [-9.751, 9.494, 20.372], [-9.726, 11.606, 21.825], [-7.912, 10.552, 18.887], [-11.591, 12.68, 20.464], [-11.581, 14.817, 21.869], [-9.792, 13.746, 18.928], [-4.246, 6.306, 20.449], [-4.263, 8.44, 21.859], [-2.395, 7.375, 18.984], [-6.083, 9.496, 20.393], [-6.076, 11.63, 21.796], [-4.22, 10.527, 18.92], [-7.913, 12.68, 20.367], [-7.904, 14.801, 21.799], [-6.082, 13.741, 18.872], [-4.241, 12.689, 20.358], [-4.251, 14.803, 21.79], [-2.394, 13.752, 18.885], [-6.084, 15.866, 20.353], [-6.106, 17.971, 21.814], [-4.222, 16.958, 18.911], [-9.877, -3.679, 15.751], [-6.962, -3.337, 15.801], [-8.716, -1.002, 15.816], [-10.446, 1.337, 16.045], [-5.8, -0.66, 15.754], [-7.548, 1.679, 15.773], [-9.285, 4.022, 15.835], [-2.893, -0.332, 15.807], [-4.646, 2.02, 15.741], [-6.385, 4.373, 15.772], [-8.127, 6.718, 15.748], [0.007, 0.003, 15.777], [-1.749, 2.355, 15.804], [-3.496, 4.703, 15.987], [-5.233, 7.06, 16.023], [-0.589, 5.027, 16.022], [-2.324, 7.385, 16.145], [-4.058, 9.744, 16.03], [-1.147, 10.067, 16.052], [-10.066, -2.012, 12.867], [-7.163, -1.676, 12.867], [-8.905, 0.671, 12.867], [-10.647, 3.018, 12.867], [-6.001, 1.006, 12.867], [-7.743, 3.353, 12.867], [-9.486, 5.7, 12.867], [-3.097, 1.341, 12.867], [-4.84, 3.688, 12.867], [-6.582, 6.035, 12.867], [-8.324, -4.359, 12.867], [-0.194, 1.676, 12.867], [-1.936, 4.024, 12.867], [-3.678, 6.371, 12.867], [-5.42, 8.718, 12.867], [-0.774, 6.706, 12.867], [-2.517, 9.053, 12.867], [-4.259, -1.341, 12.867], [-1.355, 11.736, 12.867], [-9.873, -3.688, 9.945], [-6.969, -3.353, 9.945], [-8.711, -1.006, 9.945], [-10.454, 1.341, 9.945], [-5.808, -0.671, 9.945], [-7.55, 1.676, 9.945], [-9.292, 4.024, 9.945], [-2.904, -0.335, 9.945], [-4.646, 2.012, 9.945], [-6.388, 4.359, 9.945], [-8.131, 6.706, 9.945], [0.0, 0.0, 9.945], [-1.742, 2.347, 9.945], [-3.484, 4.694, 9.945], [-5.227, 7.041, 9.945], [-0.581, 5.03, 9.945], [-2.323, 7.377, 9.945], [-4.065, 9.724, 9.945], [-1.162, 10.059, 9.945], [-10.066, -2.012, 7.0], [-7.163, -1.676, 7.0], [-8.905, 0.671, 7.0], [-10.647, 3.018, 7.0], [-6.001, 1.006, 7.0], [-7.743, 3.353, 7.0], [-9.486, 5.7, 7.0], [-3.097, 1.341, 7.0], [-4.84, 3.688, 7.0], [-6.582, 6.035, 7.0], [-8.324, -4.359, 7.0], [-0.194, 1.676, 7.0], [-1.936, 4.024, 7.0], [-3.678, 6.371, 7.0], [-5.42, 8.718, 7.0], [-0.774, 6.706, 7.0], [-2.517, 9.053, 7.0], [-4.259, -1.341, 7.0], [-1.355, 11.736, 7.0]]}, "structure_after_dft": {"cell_A": [[-0.0, 12.741, 0.0], [-11.034, -6.371, 0.0], [0.0, 0.0, 28.869]], "symbols": ["Zr", "S", "S", "Zr", "S", "S", "Zr", "S", "S", "Zr", "S", "S", "Zr", "S", "S", "Zr", "S", "S", "Zr", "S", "S", "Zr", "S", "S", "Zr", "S", "S", "Zr", "S", "S", "Zr", "S", "S", "Zr", "S", "S", "Cd", "Cd", "Cd", "Cd", "Cd", "Cd", "Cd", "Cd", "Cd", "Cd", "Cd", "Cd", "Cd", "Cd", "Cd", "Cd", "Cd", "Cd", "Cd", "Cd", "Cd", "Cd", "Cd", "Cd", "Cd", "Cd", "Cd", "Cd", "Cd", "Cd", "Cd", "Cd", "Cd", "Cd", "Cd", "Cd", "Cd", "Cd", "Cd", "Cd", "Cd", "Cd", "Cd", "Cd", "Cd", "Cd", "Cd", "Cd", "Cd", "Cd", "Cd", "Cd", "Cd", "Cd", "Cd", "Cd", "Cd", "Cd", "Cd", "Cd", "Cd", "Cd", "Cd", "Cd", "Cd", "Cd", "Cd", "Cd", "Cd", "Cd", "Cd", "Cd", "Cd", "Cd", "Cd", "Cd"], "positions_A": [[-13.437, 3.132, 20.365], [-13.442, 5.29, 21.709], [-11.624, 4.162, 18.814], [-9.752, 3.135, 20.295], [-9.757, 5.267, 21.693], [-7.937, 4.186, 18.762], [-11.597, 6.324, 20.254], [-11.584, 8.437, 21.69], [-9.758, 7.375, 18.759], [-13.43, 9.493, 20.277], [-13.434, 11.595, 21.756], [-11.596, 10.605, 18.808], [-7.922, 6.307, 20.245], [-7.921, 8.426, 21.687], [-6.038, 7.36, 18.799], [-9.744, 9.496, 20.251], [-9.717, 11.607, 21.712], [-7.91, 10.553, 18.762], [-11.587, 12.684, 20.367], [-11.575, 14.822, 21.767], [-9.799, 13.752, 18.811], [-4.241, 6.306, 20.351], [-4.264, 8.443, 21.756], [-2.392, 7.376, 18.88], [-6.083, 9.496, 20.277], [-6.073, 11.632, 21.678], [-4.215, 10.518, 18.801], [-7.907, 12.681, 20.244], [-7.9, 14.801, 21.683], [-6.08, 13.743, 18.743], [-4.239, 12.691, 20.236], [-4.25, 14.803, 21.674], [-2.392, 13.754, 18.76], [-6.082, 15.864, 20.232], [-6.106, 17.967, 21.7], [-4.211, 16.966, 18.794], [-9.882, -3.69, 15.696], [-6.97, -3.343, 15.713], [-8.726, -1.007, 15.703], [-10.445, 1.333, 16.002], [-5.808, -0.669, 15.657], [-7.551, 1.675, 15.675], [-9.282, 4.018, 15.76], [-2.897, -0.345, 15.7], [-4.648, 2.012, 15.654], [-6.382, 4.37, 15.667], [-8.129, 6.713, 15.679], [0.005, -0.008, 15.701], [-1.751, 2.343, 15.708], [-3.498, 4.689, 15.969], [-5.236, 7.056, 15.96], [-0.59, 5.015, 15.988], [-2.326, 7.377, 16.05], [-4.067, 9.739, 15.993], [-1.148, 10.06, 15.989], [-10.066, -2.012, 12.841], [-7.163, -1.676, 12.841], [-8.905, 0.671, 12.841], [-10.647, 3.018, 12.841], [-6.001, 1.006, 12.841], [-7.743, 3.353, 12.841], [-9.486, 5.7, 12.841], [-3.097, 1.341, 12.841], [-4.84, 3.688, 12.841], [-6.582, 6.035, 12.841], [-8.324, -4.359, 12.841], [-0.194, 1.676, 12.841], [-1.936, 4.024, 12.841], [-3.678, 6.371, 12.841], [-5.42, 8.718, 12.841], [-0.774, 6.706, 12.841], [-2.517, 9.053, 12.841], [-4.259, -1.341, 12.841], [-1.355, 11.736, 12.841], [-9.873, -3.688, 10.055], [-6.969, -3.353, 10.055], [-8.711, -1.006, 10.055], [-10.454, 1.341, 10.055], [-5.808, -0.671, 10.055], [-7.55, 1.676, 10.055], [-9.292, 4.024, 10.055], [-2.904, -0.335, 10.055], [-4.646, 2.012, 10.055], [-6.388, 4.359, 10.055], [-8.131, 6.706, 10.055], [0.0, 0.0, 10.055], [-1.742, 2.347, 10.055], [-3.484, 4.694, 10.055], [-5.227, 7.041, 10.055], [-0.581, 5.03, 10.055], [-2.323, 7.377, 10.055], [-4.065, 9.724, 10.055], [-1.162, 10.059, 10.055], [-10.066, -2.012, 7.212], [-7.163, -1.676, 7.212], [-8.905, 0.671, 7.212], [-10.647, 3.018, 7.212], [-6.001, 1.006, 7.212], [-7.743, 3.353, 7.212], [-9.486, 5.7, 7.212], [-3.097, 1.341, 7.212], [-4.84, 3.688, 7.212], [-6.582, 6.035, 7.212], [-8.324, -4.359, 7.212], [-0.194, 1.676, 7.212], [-1.936, 4.024, 7.212], [-3.678, 6.371, 7.212], [-5.42, 8.718, 7.212], [-0.774, 6.706, 7.212], [-2.517, 9.053, 7.212], [-4.259, -1.341, 7.212], [-1.355, 11.736, 7.212]]}}, {"contact_thickness": "5 planes", "contact_strains": [-0.0082, -0.0082], "area_A2": 140.59, "weight": 0.5, "values": {"electron_barrier_eV": null, "hole_barrier_eV": null, "work_function_of_slab_underside_eV": 3.881, "vacuum_level_change_on_adding_sheet_eV": 1.338, "rigid_work_of_separation_J_per_m2": 0.629, "spacing_between_outer_planes_A": 2.936}, "largest_force_eV_per_A": 0.031, "structure_from_learned_potential": {"cell_A": [[-0.0, 12.741, 0.0], [-11.034, -6.371, 0.0], [0.0, 0.0, 31.822]], "symbols": ["Zr", "S", "S", "Zr", "S", "S", "Zr", "S", "S", "Zr", "S", "S", "Zr", "S", "S", "Zr", "S", "S", "Zr", "S", "S", "Zr", "S", "S", "Zr", "S", "S", "Zr", "S", "S", "Zr", "S", "S", "Zr", "S", "S", "Cd", "Cd", "Cd", "Cd", "Cd", "Cd", "Cd", "Cd", "Cd", "Cd", "Cd", "Cd", "Cd", "Cd", "Cd", "Cd", "Cd", "Cd", "Cd", "Cd", "Cd", "Cd", "Cd", "Cd", "Cd", "Cd", "Cd", "Cd", "Cd", "Cd", "Cd", "Cd", "Cd", "Cd", "Cd", "Cd", "Cd", "Cd", "Cd", "Cd", "Cd", "Cd", "Cd", "Cd", "Cd", "Cd", "Cd", "Cd", "Cd", "Cd", "Cd", "Cd", "Cd", "Cd", "Cd", "Cd", "Cd", "Cd", "Cd", "Cd", "Cd", "Cd", "Cd", "Cd", "Cd", "Cd", "Cd", "Cd", "Cd", "Cd", "Cd", "Cd", "Cd", "Cd", "Cd", "Cd", "Cd", "Cd", "Cd", "Cd", "Cd", "Cd", "Cd", "Cd", "Cd", "Cd", "Cd", "Cd", "Cd", "Cd", "Cd", "Cd", "Cd", "Cd", "Cd"], "positions_A": [[-13.422, 3.133, 23.419], [-13.428, 5.291, 24.772], [-11.605, 4.166, 21.881], [-9.739, 3.133, 23.357], [-9.743, 5.267, 24.757], [-7.92, 4.186, 21.834], [-11.582, 6.322, 23.323], [-11.572, 8.437, 24.754], [-9.744, 7.375, 21.829], [-13.418, 9.496, 23.343], [-13.422, 11.598, 24.814], [-11.584, 10.597, 21.875], [-7.909, 6.31, 23.316], [-7.909, 8.429, 24.752], [-6.032, 7.366, 21.869], [-9.735, 9.497, 23.321], [-9.707, 11.608, 24.774], [-7.896, 10.554, 21.835], [-11.576, 12.683, 23.418], [-11.563, 14.821, 24.822], [-9.779, 13.749, 21.878], [-4.229, 6.309, 23.406], [-4.249, 8.445, 24.814], [-2.38, 7.377, 21.939], [-6.068, 9.499, 23.346], [-6.06, 11.635, 24.744], [-4.204, 10.527, 21.871], [-7.898, 12.682, 23.312], [-7.887, 14.803, 24.747], [-6.066, 13.744, 21.817], [-4.225, 12.691, 23.305], [-4.238, 14.804, 24.74], [-2.378, 13.756, 21.833], [-6.068, 15.869, 23.301], [-6.092, 17.971, 24.764], [-4.204, 16.963, 21.864], [-9.872, -3.68, 18.731], [-6.957, -3.338, 18.763], [-8.711, -1.002, 18.767], [-10.441, 1.337, 18.998], [-5.796, -0.661, 18.722], [-7.543, 1.679, 18.739], [-9.281, 4.023, 18.793], [-2.889, -0.332, 18.757], [-4.642, 2.02, 18.718], [-6.381, 4.373, 18.728], [-8.122, 6.718, 18.723], [0.011, 0.003, 18.744], [-1.744, 2.355, 18.768], [-3.492, 4.702, 18.961], [-5.228, 7.06, 18.994], [-0.584, 5.027, 18.98], [-2.319, 7.385, 19.081], [-4.053, 9.744, 18.994], [-1.142, 10.065, 18.998], [-10.066, -2.012, 15.834], [-7.163, -1.676, 15.834], [-8.905, 0.671, 15.834], [-10.647, 3.018, 15.834], [-6.001, 1.006, 15.834], [-7.743, 3.353, 15.834], [-9.486, 5.7, 15.834], [-3.097, 1.341, 15.834], [-4.84, 3.688, 15.834], [-6.582, 6.035, 15.834], [-8.324, -4.359, 15.834], [-0.194, 1.676, 15.834], [-1.936, 4.024, 15.834], [-3.678, 6.371, 15.834], [-5.42, 8.718, 15.834], [-0.774, 6.706, 15.834], [-2.517, 9.053, 15.834], [-4.259, -1.341, 15.834], [-1.355, 11.736, 15.834], [-9.873, -3.688, 12.89], [-6.969, -3.353, 12.89], [-8.711, -1.006, 12.89], [-10.454, 1.341, 12.89], [-5.808, -0.671, 12.89], [-7.55, 1.676, 12.89], [-9.292, 4.024, 12.89], [-2.904, -0.335, 12.89], [-4.646, 2.012, 12.89], [-6.388, 4.359, 12.89], [-8.131, 6.706, 12.89], [0.0, 0.0, 12.89], [-1.742, 2.347, 12.89], [-3.484, 4.694, 12.89], [-5.227, 7.041, 12.89], [-0.581, 5.03, 12.89], [-2.323, 7.377, 12.89], [-4.065, 9.724, 12.89], [-1.162, 10.059, 12.89], [-10.066, -2.012, 9.956], [-7.163, -1.676, 9.956], [-8.905, 0.671, 9.956], [-10.647, 3.018, 9.956], [-6.001, 1.006, 9.956], [-7.743, 3.353, 9.956], [-9.486, 5.7, 9.956], [-3.097, 1.341, 9.956], [-4.84, 3.688, 9.956], [-6.582, 6.035, 9.956], [-8.324, -4.359, 9.956], [-0.194, 1.676, 9.956], [-1.936, 4.024, 9.956], [-3.678, 6.371, 9.956], [-5.42, 8.718, 9.956], [-0.774, 6.706, 9.956], [-2.517, 9.053, 9.956], [-4.259, -1.341, 9.956], [-1.355, 11.736, 9.956], [-9.873, -3.688, 7.0], [-6.969, -3.353, 7.0], [-8.711, -1.006, 7.0], [-10.454, 1.341, 7.0], [-5.808, -0.671, 7.0], [-7.55, 1.676, 7.0], [-9.292, 4.024, 7.0], [-2.904, -0.335, 7.0], [-4.646, 2.012, 7.0], [-6.388, 4.359, 7.0], [-8.131, 6.706, 7.0], [0.0, 0.0, 7.0], [-1.742, 2.347, 7.0], [-3.484, 4.694, 7.0], [-5.227, 7.041, 7.0], [-0.581, 5.03, 7.0], [-2.323, 7.377, 7.0], [-4.065, 9.724, 7.0], [-1.162, 10.059, 7.0]]}, "structure_after_dft": {"cell_A": [[-0.0, 12.741, 0.0], [-11.034, -6.371, 0.0], [0.0, 0.0, 31.822]], "symbols": ["Zr", "S", "S", "Zr", "S", "S", "Zr", "S", "S", "Zr", "S", "S", "Zr", "S", "S", "Zr", "S", "S", "Zr", "S", "S", "Zr", "S", "S", "Zr", "S", "S", "Zr", "S", "S", "Zr", "S", "S", "Zr", "S", "S", "Cd", "Cd", "Cd", "Cd", "Cd", "Cd", "Cd", "Cd", "Cd", "Cd", "Cd", "Cd", "Cd", "Cd", "Cd", "Cd", "Cd", "Cd", "Cd", "Cd", "Cd", "Cd", "Cd", "Cd", "Cd", "Cd", "Cd", "Cd", "Cd", "Cd", "Cd", "Cd", "Cd", "Cd", "Cd", "Cd", "Cd", "Cd", "Cd", "Cd", "Cd", "Cd", "Cd", "Cd", "Cd", "Cd", "Cd", "Cd", "Cd", "Cd", "Cd", "Cd", "Cd", "Cd", "Cd", "Cd", "Cd", "Cd", "Cd", "Cd", "Cd", "Cd", "Cd", "Cd", "Cd", "Cd", "Cd", "Cd", "Cd", "Cd", "Cd", "Cd", "Cd", "Cd", "Cd", "Cd", "Cd", "Cd", "Cd", "Cd", "Cd", "Cd", "Cd", "Cd", "Cd", "Cd", "Cd", "Cd", "Cd", "Cd", "Cd", "Cd", "Cd", "Cd", "Cd"], "positions_A": [[-13.422, 3.137, 23.203], [-13.426, 5.298, 24.536], [-11.612, 4.161, 21.643], [-9.735, 3.137, 23.125], [-9.741, 5.271, 24.519], [-7.923, 4.187, 21.58], [-11.581, 6.328, 23.079], [-11.565, 8.438, 24.516], [-9.741, 7.378, 21.575], [-13.414, 9.494, 23.111], [-13.416, 11.594, 24.592], [-11.582, 10.611, 21.638], [-7.908, 6.307, 23.07], [-7.906, 8.428, 24.512], [-6.016, 7.36, 21.628], [-9.726, 9.497, 23.076], [-9.696, 11.607, 24.539], [-7.891, 10.554, 21.58], [-11.568, 12.686, 23.206], [-11.557, 14.827, 24.6], [-9.787, 13.753, 21.64], [-4.225, 6.306, 23.192], [-4.25, 8.447, 24.59], [-2.376, 7.378, 21.718], [-6.067, 9.5, 23.108], [-6.056, 11.636, 24.504], [-4.197, 10.518, 21.628], [-7.888, 12.684, 23.068], [-7.882, 14.802, 24.509], [-6.063, 13.746, 21.558], [-4.224, 12.696, 23.06], [-4.236, 14.804, 24.502], [-2.374, 13.761, 21.579], [-6.067, 15.864, 23.057], [-6.094, 17.967, 24.529], [-4.192, 16.972, 21.624], [-9.885, -3.691, 18.568], [-6.971, -3.341, 18.6], [-8.727, -1.008, 18.599], [-10.447, 1.332, 18.858], [-5.808, -0.67, 18.535], [-7.552, 1.675, 18.55], [-9.279, 4.018, 18.65], [-2.896, -0.347, 18.585], [-4.647, 2.013, 18.529], [-6.38, 4.372, 18.557], [-8.127, 6.715, 18.551], [0.007, -0.01, 18.573], [-1.753, 2.34, 18.613], [-3.498, 4.692, 18.829], [-5.237, 7.057, 18.858], [-0.593, 5.015, 18.852], [-2.326, 7.377, 18.905], [-4.064, 9.736, 18.845], [-1.146, 10.058, 18.863], [-10.066, -2.012, 15.746], [-7.163, -1.676, 15.746], [-8.905, 0.671, 15.746], [-10.647, 3.018, 15.746], [-6.001, 1.006, 15.746], [-7.743, 3.353, 15.746], [-9.486, 5.7, 15.746], [-3.097, 1.341, 15.746], [-4.84, 3.688, 15.746], [-6.582, 6.035, 15.746], [-8.324, -4.359, 15.746], [-0.194, 1.676, 15.746], [-1.936, 4.024, 15.746], [-3.678, 6.371, 15.746], [-5.42, 8.718, 15.746], [-0.774, 6.706, 15.746], [-2.517, 9.053, 15.746], [-4.259, -1.341, 15.746], [-1.355, 11.736, 15.746], [-9.873, -3.688, 12.958], [-6.969, -3.353, 12.958], [-8.711, -1.006, 12.958], [-10.454, 1.341, 12.958], [-5.808, -0.671, 12.958], [-7.55, 1.676, 12.958], [-9.292, 4.024, 12.958], [-2.904, -0.335, 12.958], [-4.646, 2.012, 12.958], [-6.388, 4.359, 12.958], [-8.131, 6.706, 12.958], [0.0, 0.0, 12.958], [-1.742, 2.347, 12.958], [-3.484, 4.694, 12.958], [-5.227, 7.041, 12.958], [-0.581, 5.03, 12.958], [-2.323, 7.377, 12.958], [-4.065, 9.724, 12.958], [-1.162, 10.059, 12.958], [-10.066, -2.012, 10.207], [-7.163, -1.676, 10.207], [-8.905, 0.671, 10.207], [-10.647, 3.018, 10.207], [-6.001, 1.006, 10.207], [-7.743, 3.353, 10.207], [-9.486, 5.7, 10.207], [-3.097, 1.341, 10.207], [-4.84, 3.688, 10.207], [-6.582, 6.035, 10.207], [-8.324, -4.359, 10.207], [-0.194, 1.676, 10.207], [-1.936, 4.024, 10.207], [-3.678, 6.371, 10.207], [-5.42, 8.718, 10.207], [-0.774, 6.706, 10.207], [-2.517, 9.053, 10.207], [-4.259, -1.341, 10.207], [-1.355, 11.736, 10.207], [-9.873, -3.688, 7.38], [-6.969, -3.353, 7.38], [-8.711, -1.006, 7.38], [-10.454, 1.341, 7.38], [-5.808, -0.671, 7.38], [-7.55, 1.676, 7.38], [-9.292, 4.024, 7.38], [-2.904, -0.335, 7.38], [-4.646, 2.012, 7.38], [-6.388, 4.359, 7.38], [-8.131, 6.706, 7.38], [0.0, 0.0, 7.38], [-1.742, 2.347, 7.38], [-3.484, 4.694, 7.38], [-5.227, 7.041, 7.38], [-0.581, 5.03, 7.38], [-2.323, 7.377, 7.38], [-4.065, 9.724, 7.38], [-1.162, 10.059, 7.38]]}}], "notes_on_the_results": {"why_null": "Values of electron_barrier_eV and hole_barrier_eV that aren't known to be sound are left out."}, "run_times": ["starting structure from the learned potential PET-MAD, 2 runs (112 to 131 atoms): 49 to 54 s each on 16 vCPUs (AMD EPYC).", "r²SCAN+rVV10 relaxation in our DFT code, 2 runs (112 to 131 atoms): 2,005 to 2,484 s each on 60 vCPUs (Intel Xeon).", "r²SCAN+rVV10 single point in our DFT code, 2 runs (112 to 131 atoms): 349 to 360 s each on 60 vCPUs (AMD EPYC, Intel Xeon).", "r²SCAN+rVV10 single points on the whole and its two parts in our DFT code, 2 runs (112 to 131 atoms): 483 to 734 s each on 60 vCPUs (Intel Xeon).", "single point in r²SCAN+rVV10, in our DFT code, 2 runs (76 to 95 atoms): 152 to 281 s each on 16 vCPUs (AMD EPYC, Intel Xeon)."]}